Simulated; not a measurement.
{"formula": "LaHPo", "space_group": "P-6m2", "property": "point defect", "of": {"defect": "interstitial Po"}, "method": {"name": "r²SCAN supercell at one k-point, searched from several starting structures in PBEsol, corrected for its size, and set against HSE06's band edges", "program": "VASP 6.6.1, with our DFT code for the band edges and the permittivity, and pydefect 0.10.1 for the correction", "known_error": "This sort of defect wasn't checked systematically, but donors' levels deeper than 0.1 eV were 0.4 eV from measured ones on average, and anion vacancies' 0.6 eV; formation energies were 0.5 eV off for Schottky and Frenkel pairs, nearly all in halides, and a like calculation of neutral oxygen vacancies was 0.8 eV off."}, "notes": ["Charges from +4 to −2 were calculated, in a supercell of 48 atoms whose images lie 11.4 Å apart. There, at one mean-value k-point, away from Γ, VASP relaxed 32 defect structures with PBEsol, and then, with r²SCAN, the best at each charge that the defect held. A relaxation stops, often at its first step in the second functional, once it is predicted to gain under 4 meV more in the first or 8 meV in the second, and that gain is counted. One that runs out of steps may have up to 50 meV left. The size correction (after Kumagai and Oba) uses a static permittivity of 14.4 to 16.9 by axis.", "H₂ is taken as no richer than at 1000 K and 1 bar, and all else is at 0 K.", "The remaining notes are on the crystal's structure and ground state.", "Nearly all the compounds of Po from which the hull is built are copies of like elements' compounds, so a missing competing phase is likelier than usual.", "Without spin–orbit coupling, the gap in r²SCAN of a compound of Pb, Bi or Po can be far wider than the real one, as it is in PbTe and Bi₂Te₃.", "With spin–orbit coupling a gap in r²SCAN is usually too narrow, so it needn't be nearer the real one than the gap without."], "caution": "Some of these results are doubtful; see the notes after them.", "values": {"host_band_gap_eV": 2.23, "stable_charges": [4, 2, 1, 0, -1, -2], "further_charges_may_be_stable": true, "transition_levels": [{"charges": "+4/+2", "above_valence_band_eV": 0.22, "below_conduction_band_eV": 2.02}, {"charges": "+2/+1", "above_valence_band_eV": 0.91, "below_conduction_band_eV": 1.33}, {"charges": "+1/0", "above_valence_band_eV": 1.08, "below_conduction_band_eV": 1.15}, {"charges": "0/-1", "above_valence_band_eV": 1.69, "below_conduction_band_eV": 0.55}, {"charges": "-1/-2", "above_valence_band_eV": 2.07, "below_conduction_band_eV": 0.16}], "formation_energy_with_fermi_level_at_valence_band_top_eV": {"+4": 3.78, "+3": 4.02, "+2": 4.22, "+1": 5.12, "0": 6.21, "-1": 7.9, "-2": 9.97}, "formation_energy_with_fermi_level_in_mid_gap_eV": 6.21, "growth_for_these_energies": {"favours_the_defect": "most", "chemical_potentials_from_elements_at_0_K_eV": {"Po": -1.5}, "in_equilibrium_with": ["H₂ gas at 1000 K and 1 bar", "solid La₂Po₃ (structure by analogy)"]}, "opposite_growth": {"chemical_potentials_from_elements_at_0_K_eV": {"Po": -2.58}, "in_equilibrium_with": ["solid LaH₂ from the Materials Project", "solid LaPo (structure by analogy)"], "adds_to_formation_energy_eV": 1.08}, "unpaired_electrons": {"+4": 0, "+2": 0, "+1": 1, "0": 0, "-1": 1, "-2": 0}, "capture_of_a_carrier": {"charge_before": 1, "captures": "electron", "zero_phonon_line_eV": 1.15, "relaxation_energy_eV": 0.5, "mean_phonon_energy_meV": null, "huang_rhys_factor": null, "classical_barrier_to_nonradiative_capture_eV": null, "emission_peak_if_radiative_eV": 0.65, "emission_width_at_300_K_eV": 0.38}}, "structure": {"cell": {"a": 4.294, "c": 4.568}, "sites": [["La", "1a", 0, 0, 0], ["H", "1c", "1/3", "2/3", 0], ["Po", "1f", "2/3", "1/3", 0.5]], "relaxed_in": "r²SCAN", "starting_structure": "a guess, made by putting other elements into another crystal's structure, with its cell estimated from like compounds, by learned potentials and a fit to DFT's volumes"}, "ground_state": {"method": "r²SCAN", "program": "our DFT code", "energy_above_hull_meV_per_atom": 0, "magnetic_order": "none"}, "notes_on_the_results": {"notes": ["Aligned by the mean electrostatic potential, HSE06's valence-band top lies 0.19 eV below r²SCAN's, and its conduction-band bottom 0.09 eV above r²SCAN's, whose gap is 1.95 eV with the supercell's settings. These values leave out spin–orbit coupling, which narrows the ground state's gap by 0.59 eV. Unless it is said below, a deep level stays put while those edges move, so its depth changes by that edge's shift.", "The level (+4/+2) takes more than one electron at once, but there the charge +3 lies 0.02 eV higher, so near that a negative U isn't shown.", "At a charge of −2, it has 1 H at 2.69 Å, 3 La at 2.89 Å and 6 Po at 3.39 to 3.75 Å, and one H atom has moved 2.6 Å away from it. At a charge of −1, with one unpaired electron and 47% of the atoms' spin on one Po, it has 1 H at 2.82 Å, 3 La at 2.94 to 2.98 Å and 6 Po at 3.42 to 3.50 Å, and one H atom has moved 2.9 Å away from it. At a charge of 0, it has 2 Po at 2.79 to 3.18 Å, 2 H at 2.81 to 2.84 Å and 4 La at 3.10 to 3.38 Å, and one Po atom has moved 1.5 Å away from it. At a charge of +1, with one unpaired electron and 47% of the atoms' spin on one Po, it has 3 La at 2.96 Å, 1 H at 3.22 Å and 6 Po at 3.41 to 3.55 Å, and one H atom has moved 3.3 Å away from it. At a charge of +2, it has 3 La at 2.98 Å, 1 H at 3.20 Å and 6 Po at 3.30 to 3.55 Å, and one H atom has moved 3.2 Å away from it.", "From its element at 0 K, whatever else that would form, it costs 1.51 eV less.", "At a charge of +1 the defect can capture an electron from the conduction-band bottom, which frees 1.15 eV. The atoms then rearrange, by 44.8 amu^½ Å in mass-weighted distance, and give 0.50 eV to phonons, so the emission peaks at 0.65 eV. Of that relaxation, 0.06 eV is the correction for the cell's size, mostly for the ions' polarisation beyond it. The motion and its forces are only those within the cell. An atom moves by 1.5 Å or more, so that distance is too long if a like site lies nearer. By the forces that set off that motion, the phonons' mean energy is 12 meV, and so the Huang–Rhys factor is 42. That makes the band 0.18 eV wide at half its height in the cold, and 0.38 eV at 300 K. The two states' parabolas cross 0.22 eV up, which is the classical barrier to capture without light. Any error in HSE06's gap passes into these energies. One pair of parabolas doesn't describe so long a move, so the phonons' energy, the Huang–Rhys factor and the barrier can't be trusted. In our tests in GaN, this method's emission peaks were 0.15 to 0.9 eV too low.", "Much of the conduction-band bottom lies on La, whose 4f levels r²SCAN misplaces, so the defect's levels are less sure than usual. That near the valence-band top, and at so high a charge, (+4/+2) may not lie in the gap at all, given the error of the correction for the cell's size. That near the conduction-band bottom, and at so high a charge, (−1/−2) may not lie in the gap at all, given the error of the correction for the cell's size. The search stops at a charge of +4, though the defect has more electrons to lose. So a level may be missing, and the formation energy too high where the Fermi level is low.", "The size correction reaches 3.1 eV, so the energy at a charge of +4 and +3 is less sure. The charge +1 is stable by only 0.09 eV, which is within this method's error, so it may not be stable at all. Its structure at a charge of +4 isn't described here, and may differ by bonds that are broken or made. Each charge's spin was chosen at a k-point that splits degenerate levels, and in PBEsol unless another came close there, so a higher one may be the true one. Only its likeliest places were calculated, so a lower one may have been missed. At a charge of −2, −1, +1 and +2 it has pushed one H so far that it may have taken that atom's site, and left that atom as the interstitial. The two may then cost less apart. Only the nearest neighbours are listed, so longer bonds may be left out."]}, "run_times": {"this_property": ["Our DFT code, r²SCAN single point (3 atoms, 135 k-points): 2 s on 4 vCPUs (Intel Xeon).", "Our DFT code, HSE06 single point with band energies (3 atoms, 135 k-points, bands at 4 k-points): 14 s on 16 vCPUs (AMD EPYC).", "Our DFT code, r²SCAN single point with band energies (3 atoms, 7×7×7 k-mesh, bands at 4 k-points): 3 s on 4 vCPUs (AMD EPYC).", "Our DFT code, r²SCAN DFPT Γ-point phonons, permittivity and Born charges with their ground state (3 atoms, 294 k-points, 384-point k-mesh for the field's response in a reduced basis, 1,440-point k-mesh for the sum of the electric susceptibility): 73 s on 4 vCPUs (AMD EPYC).", "pydefect, finite-size charge corrections, 31 runs: 2 to 3 s each on 4 vCPUs, summing to 78 s.", "Its runs, timed or not, include those on the perfect crystal, and any on an element, but not those behind its hull of competing phases."]}}